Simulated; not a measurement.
{"series": "Displacing S, bonded to 3 W, in WS2 (2H structure)", "what_changes": "the kick's direction (indexed in hexagonal axes)", "about": "These values are gathered from the members' own records, and the series may have further members that aren't given here. A pair of members is compared in the methods that have both. The methods disagree on it if two put it in opposite orders, each by more than any stated margin, and it's otherwise too close to tell if one is within that margin. Signs are counted likewise. A percentage is null where the mean size is within the margin. Agreement between methods doesn't show that they're right.", "quantities": [{"quantity": "the threshold displacement energy for any lasting damage, in eV", "methods_and_checks": ["Molecular dynamics in r²SCAN, in VASP, from rest, in cells of about 140 to 200 atoms. The damage may be among any of the crystal's elements, and not only the struck one. In crystals of this sort these thresholds haven't been checked against measurements. In oxides, the same method's least thresholds for O came out 60% and 72% under two measured ones."], "members": [{"member": "about 3° off [0 0 0 1], 47° from pointing at a bonded neighbour", "note": "This is the bulk crystal, in which the next layer stops an atom that would leave a monolayer. At 35.7 eV the total energy drifted by -1.5 eV, or 4% of the kick.", "r²SCAN": 34.2}, {"member": "about 3° off [0 0 0 −1], 128° from pointing at a bonded neighbour", "note": "The site that is emptied is one of W. In this direction the damage was watched three times as long as in others, since that of one kick had healed, or seemed to change, after the usual time. This is the bulk crystal, in which the next layer stops an atom that would leave a monolayer. At 42.8 eV the total energy drifted by -2.1 eV, or 5% of the kick. ", "r²SCAN": 41.0}, {"member": "about 3° off [1 1 −2 0], 47° from pointing at a bonded neighbour", "note": "This direction was run again in a slightly larger cell of another shape. The first, which other directions use, repeats along the kick after only five S atoms, and in WSe2 a chain of replacements moved all five. This is the bulk crystal, in which the next layer stops an atom that would leave a monolayer.", "r²SCAN": 23.7}, {"member": "about 3° off [1 0 −1 0], 65° from pointing at a bonded neighbour", "note": "This is the bulk crystal, in which the next layer stops an atom that would leave a monolayer. At 24.8 eV the total energy drifted by -0.9 eV, or 4% of the kick.", "r²SCAN": 23.7}, {"member": "about 3° off the line of one of its bonds, towards that neighbour, 3° from pointing at a bonded neighbour", "note": "This is the bulk crystal, in which the next layer stops an atom that would leave a monolayer.", "r²SCAN": 16.4}, {"member": "about 3° off the line of one of its bonds, away from that neighbour, 98° from pointing at a bonded neighbour", "note": "This is the bulk crystal, in which the next layer stops an atom that would leave a monolayer.", "r²SCAN": 9.52}, {"member": "random direction 1, along [−1 0.24 0.76 0.03], 38° from pointing at a bonded neighbour", "note": "This is the bulk crystal, in which the next layer stops an atom that would leave a monolayer.", "r²SCAN": 19.7}, {"member": "random direction 2, along [−0.18 −0.82 1 0.12], 50° from pointing at a bonded neighbour", "note": "In this direction the damage was watched three times as long as in others, since that of one kick had healed, or seemed to change, after the usual time. This is the bulk crystal, in which the next layer stops an atom that would leave a monolayer. At 11.9 eV an atom ends 0.83 bonds from its own site, close to where that site would count as empty or not, so the threshold for a vacancy may rest on our choice of that limit.", "r²SCAN": 11.4}, {"member": "random direction 3, along [0.7 0.3 −1 0.48], 31° from pointing at a bonded neighbour", "note": "This is the bulk crystal, in which the next layer stops an atom that would leave a monolayer.", "r²SCAN": 53.8}, {"member": "random direction 4, along [−0.11 −0.89 1 −0.55], 104° from pointing at a bonded neighbour", "note": "This is the bulk crystal, in which the next layer stops an atom that would leave a monolayer.", "r²SCAN": 15.0}, {"member": "random direction 5, along [−1 0.04 0.96 0.42], 4° from pointing at a bonded neighbour", "note": "This is the bulk crystal, in which the next layer stops an atom that would leave a monolayer.", "r²SCAN": 16.4}, {"member": "random direction 6, along [0.8 −1 0.2 −0.14], 60° from pointing at a bonded neighbour", "note": "This is the bulk crystal, in which the next layer stops an atom that would leave a monolayer.", "r²SCAN": 13.7}]}, {"quantity": "the threshold displacement energy for a vacancy and an interstitial, in eV", "methods_and_checks": ["Molecular dynamics in r²SCAN, in VASP, from rest, in cells of about 140 to 200 atoms. The damage may be among any of the crystal's elements, and not only the struck one. In crystals of this sort these thresholds haven't been checked against measurements. In oxides, the same method's least thresholds for O came out 60% and 72% under two measured ones."], "members": [{"member": "about 3° off [0 0 0 1], 47° from pointing at a bonded neighbour", "note": "This is the bulk crystal, in which the next layer stops an atom that would leave a monolayer. At 35.7 eV the total energy drifted by -1.5 eV, or 4% of the kick.", "r²SCAN": 34.2}, {"member": "about 3° off [0 0 0 −1], 128° from pointing at a bonded neighbour", "note": "The site that is emptied is one of W. In this direction the damage was watched three times as long as in others, since that of one kick had healed, or seemed to change, after the usual time. This is the bulk crystal, in which the next layer stops an atom that would leave a monolayer. At 42.8 eV the total energy drifted by -2.1 eV, or 5% of the kick. ", "r²SCAN": 41.0}, {"member": "about 3° off [1 1 −2 0], 47° from pointing at a bonded neighbour", "note": "This direction was run again in a slightly larger cell of another shape. The first, which other directions use, repeats along the kick after only five S atoms, and in WSe2 a chain of replacements moved all five. This is the bulk crystal, in which the next layer stops an atom that would leave a monolayer.", "r²SCAN": 23.7}, {"member": "about 3° off [1 0 −1 0], 65° from pointing at a bonded neighbour", "note": "This is the bulk crystal, in which the next layer stops an atom that would leave a monolayer. At 24.8 eV the total energy drifted by -0.9 eV, or 4% of the kick.", "r²SCAN": 23.7}, {"member": "about 3° off the line of one of its bonds, towards that neighbour, 3° from pointing at a bonded neighbour", "note": "This is the bulk crystal, in which the next layer stops an atom that would leave a monolayer.", "r²SCAN": 16.4}, {"member": "about 3° off the line of one of its bonds, away from that neighbour, 98° from pointing at a bonded neighbour", "note": "This is the bulk crystal, in which the next layer stops an atom that would leave a monolayer.", "r²SCAN": 9.52}, {"member": "random direction 1, along [−1 0.24 0.76 0.03], 38° from pointing at a bonded neighbour", "note": "This is the bulk crystal, in which the next layer stops an atom that would leave a monolayer.", "r²SCAN": 19.7}, {"member": "random direction 2, along [−0.18 −0.82 1 0.12], 50° from pointing at a bonded neighbour", "note": "In this direction the damage was watched three times as long as in others, since that of one kick had healed, or seemed to change, after the usual time. This is the bulk crystal, in which the next layer stops an atom that would leave a monolayer. At 11.9 eV an atom ends 0.83 bonds from its own site, close to where that site would count as empty or not, so the threshold for a vacancy may rest on our choice of that limit.", "r²SCAN": 11.4}, {"member": "random direction 3, along [0.7 0.3 −1 0.48], 31° from pointing at a bonded neighbour", "note": "This is the bulk crystal, in which the next layer stops an atom that would leave a monolayer.", "r²SCAN": 53.8}, {"member": "random direction 4, along [−0.11 −0.89 1 −0.55], 104° from pointing at a bonded neighbour", "note": "This is the bulk crystal, in which the next layer stops an atom that would leave a monolayer.", "r²SCAN": 15.0}, {"member": "random direction 5, along [−1 0.04 0.96 0.42], 4° from pointing at a bonded neighbour", "note": "This is the bulk crystal, in which the next layer stops an atom that would leave a monolayer.", "r²SCAN": 16.4}, {"member": "random direction 6, along [0.8 −1 0.2 −0.14], 60° from pointing at a bonded neighbour", "note": "This is the bulk crystal, in which the next layer stops an atom that would leave a monolayer.", "r²SCAN": 13.7}]}, {"quantity": "the energy stored in the relaxed damage that the weakest damaging kick leaves, in eV", "methods_and_checks": ["Single points in VASP, without spin, on the damage that r²SCAN's molecular dynamics left, relaxed in r²SCAN. The members' damage may be of different kinds. These energies haven't been checked against measurements."], "members": [{"member": "about 3° off [0 0 0 1], 47° from pointing at a bonded neighbour", "note": "This is the bulk crystal, in which the next layer stops an atom that would leave a monolayer. At 35.7 eV the total energy drifted by -1.5 eV, or 4% of the kick.", "r²SCAN": 6.51, "PBEsol": 6.06, "RPBE": 6.38, "HSE06": 6.57}, {"member": "about 3° off [0 0 0 −1], 128° from pointing at a bonded neighbour", "note": "The site that is emptied is one of W. In this direction the damage was watched three times as long as in others, since that of one kick had healed, or seemed to change, after the usual time. This is the bulk crystal, in which the next layer stops an atom that would leave a monolayer. At 42.8 eV the total energy drifted by -2.1 eV, or 5% of the kick. ", "r²SCAN": 9.54, "PBEsol": 9.25, "RPBE": 9.39, "HSE06": 10.26}, {"member": "about 3° off [1 1 −2 0], 47° from pointing at a bonded neighbour", "note": "This direction was run again in a slightly larger cell of another shape. The first, which other directions use, repeats along the kick after only five S atoms, and in WSe2 a chain of replacements moved all five. This is the bulk crystal, in which the next layer stops an atom that would leave a monolayer.", "r²SCAN": 6.46, "PBEsol": 6.04, "RPBE": 6.34, "HSE06": 6.54}, {"member": "about 3° off [1 0 −1 0], 65° from pointing at a bonded neighbour", "note": "This is the bulk crystal, in which the next layer stops an atom that would leave a monolayer. At 24.8 eV the total energy drifted by -0.9 eV, or 4% of the kick.", "r²SCAN": 6.57, "PBEsol": 6.12, "RPBE": 6.44, "HSE06": 6.62}, {"member": "about 3° off the line of one of its bonds, towards that neighbour, 3° from pointing at a bonded neighbour", "note": "This is the bulk crystal, in which the next layer stops an atom that would leave a monolayer.", "r²SCAN": 6.59, "PBEsol": 6.1, "RPBE": 6.42, "HSE06": 6.66}, {"member": "about 3° off the line of one of its bonds, away from that neighbour, 98° from pointing at a bonded neighbour", "note": "This is the bulk crystal, in which the next layer stops an atom that would leave a monolayer.", "r²SCAN": 6.53, "PBEsol": 6.07, "RPBE": 6.39, "HSE06": 6.59}, {"member": "random direction 1, along [−1 0.24 0.76 0.03], 38° from pointing at a bonded neighbour", "note": "This is the bulk crystal, in which the next layer stops an atom that would leave a monolayer.", "r²SCAN": 7.16, "PBEsol": 6.61, "RPBE": 6.88, "HSE06": 7.14}, {"member": "random direction 2, along [−0.18 −0.82 1 0.12], 50° from pointing at a bonded neighbour", "note": "In this direction the damage was watched three times as long as in others, since that of one kick had healed, or seemed to change, after the usual time. This is the bulk crystal, in which the next layer stops an atom that would leave a monolayer. At 11.9 eV an atom ends 0.83 bonds from its own site, close to where that site would count as empty or not, so the threshold for a vacancy may rest on our choice of that limit.", "r²SCAN": 6.18, "PBEsol": 5.75, "RPBE": 5.9, "HSE06": 6.26}, {"member": "random direction 3, along [0.7 0.3 −1 0.48], 31° from pointing at a bonded neighbour", "note": "This is the bulk crystal, in which the next layer stops an atom that would leave a monolayer.", "r²SCAN": 6.5, "PBEsol": 6.06, "RPBE": 6.36, "HSE06": 6.57}, {"member": "random direction 4, along [−0.11 −0.89 1 −0.55], 104° from pointing at a bonded neighbour", "note": "This is the bulk crystal, in which the next layer stops an atom that would leave a monolayer.", "r²SCAN": 7.23, "PBEsol": 6.67, "RPBE": 6.94, "HSE06": 7.2}, {"member": "random direction 5, along [−1 0.04 0.96 0.42], 4° from pointing at a bonded neighbour", "note": "This is the bulk crystal, in which the next layer stops an atom that would leave a monolayer.", "r²SCAN": 6.59, "PBEsol": 6.1, "RPBE": 6.43, "HSE06": 6.65}, {"member": "random direction 6, along [0.8 −1 0.2 −0.14], 60° from pointing at a bonded neighbour", "note": "This is the bulk crystal, in which the next layer stops an atom that would leave a monolayer.", "r²SCAN": 6.51, "PBEsol": 6.07, "RPBE": 6.37, "HSE06": 6.57}], "agreement": {"margin": 0.2, "all methods": {"on_each_member's_sign": {"agree": 12, "disagree": 0}, "on_each_pair's_order": {"agree": 37, "disagree": 0, "too_close_to_tell": 29}}, "PBEsol against r²SCAN": {"on_each_member's_sign": {"agree": 12, "disagree": 0}, "on_each_pair's_order": {"agree": 37, "disagree": 0, "too_close_to_tell": 29}, "mean_difference": -0.456, "mean_absolute_difference_as_percent_of_the_mean_size": 6.6, "mean_absolute_difference_in_changes_between_members_as_percent_of_their_mean_size": 9.9}, "RPBE against r²SCAN": {"on_each_member's_sign": {"agree": 12, "disagree": 0}, "on_each_pair's_order": {"agree": 37, "disagree": 0, "too_close_to_tell": 29}, "mean_difference": -0.177, "mean_absolute_difference_as_percent_of_the_mean_size": 2.6, "mean_absolute_difference_in_changes_between_members_as_percent_of_their_mean_size": 9.1}, "HSE06 against r²SCAN": {"on_each_member's_sign": {"agree": 12, "disagree": 0}, "on_each_pair's_order": {"agree": 37, "disagree": 0, "too_close_to_tell": 29}, "mean_difference": 0.105, "mean_absolute_difference_as_percent_of_the_mean_size": 1.7, "mean_absolute_difference_in_changes_between_members_as_percent_of_their_mean_size": 19.2}}}]}